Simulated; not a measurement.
{"material": "amorphous SiO₂/largely crystalline HfO₂ with an oxide layer of 75% La and 25% Dy", "family": "dipole layers between amorphous silica and largely crystalline hafnia", "design": {"dopant": "La", "codopant": "Dy", "share": 25}, "added_cations_1e14_per_cm2": {"Dy": 1.81, "La": 5.44}, "method": "Learned potentials made this structure. NEP89 quenched the two films, and PET-MAD relaxed them, and then, with every mass set to 25 u, melted the middle of the stack at 5000 K, held it at 3200 K for 4.5 ps, cooled it to 1400 K in 9 ps and then to 100 K, and relaxed it. r²SCAN in our DFT code at 500 eV (PAW, Γ point, dipole correction) then relaxed it for up to 12 steps, towards 0.12 eV/Å. Atoms tagged 0 stayed where the potentials put them, and those tagged 2 moved as one body. The undoped stacks' and crystalline oxides' values were calculated beforehand in our DFT code, with the same PAW files. A threshold shift is the vacuum step of a blank, which is the same stack with a layer of HfO₂, less this stack's. The learned potential is poor for open 4f shells, so it melted Y in place of Dy, and only the DFT relaxation tells the two apart. There Dy is trivalent, with its 4f electrons held in the core, so their levels are left out of the gap.", "check_against_measurements": "This method missed its check: for six elements, differences between mean shifts were 0.32 V off, where 0.25 was allowed and predicting no change gives 0.44. That supports a large change's direction, and not its size. The other quantities are unchecked. Measured with Dy alone, in other stacks: about −0.25 V from a 1 nm cap, of which an unknown share reached the interface (Van Elshocht et al., Journal of Vacuum Science and Technology B 27, 209, 2009).", "limits": "There is no silicon channel, gate metal or fixed charge, and the layer was put at the interface by hand. The potentials have no explicit long-range electrostatics. PET-MAD's energies favour large dipoles more than r²SCAN's do, so it probably exaggerates differences between layers. The slab's free faces can set its gap. The melt's height is fixed by an assumed volume for each oxide, which the added thickness mostly repeats.", "note": "This is one small glass. Its step scatters from glass to glass by 0.6 to 1.2 V, depending on the layer, so only the mean of many is a prediction. A state's shares are as our DFT code divides it among the atoms, and another division would give other shares.", "caution": "Some of these results are doubtful; see the notes after them.", "zero_of_the_shifts": "The blank only adds HfO₂ to HfO₂, which should shift nothing, yet its vacuum step lies 0.26 ± 0.05 V from that of the stack with no layer, for an unknown cause. So the zero of these shifts is unsure by about that much, and those from the blank were mostly more negative than the measured ones.", "threshold_shift_of_all_cells_V": {"mean": -0.62, "standard_error": 0.06, "cells": 127, "mean_from_the_stack_with_no_layer": -0.359}, "r2SCAN": {"vacuum_step_hafnia_less_silica_eV": -0.835, "slab_gap_eV": 4.119, "highest_filled_state_shares": {"Si": 0.0, "O": 0.94, "Hf": 0.06, "Dy": 0.0, "La": 0.0}, "lowest_empty_state_shares": {"Si": 0.0, "O": 0.18, "Hf": 0.13, "Dy": 0.0, "La": 0.68}, "threshold_shift_V": -1.078, "largest_force_left_eV_per_angstrom": 0.068, "dopants": {"Dy": {"effective_coordination_number": 5.32, "oxygen_bond_angstrom": 2.269, "share_of_its_oxygens_on_Si": 0.5, "share_of_its_oxygens_on_Hf": 0.5}, "La": {"effective_coordination_number": 4.93, "oxygen_bond_angstrom": 2.417, "share_of_its_oxygens_on_Si": 0.69, "share_of_its_oxygens_on_Hf": 0.5}}, "Si_O_Si_bridges": 39, "oxygens_on_one_Si": 18, "O_O_bonds": 0}, "structure_from_the_learned_potentials": {"cell_angstrom": [10.5, 10.5, 30.0], "elements": "Si Si O O O O Si Si O Si Si Si O O Si O O O O O Si Si Si O Si Si O O Si Si O Si O O O O O Si Si O O O O O O O O O O O Si O Si O O O Si O O O Si O O O O O O O O Si Si O O O O O O O O Hf Hf O Hf Hf O O Hf O O Hf Hf O O O Hf O O O O O O O Hf O O Hf Hf Hf Hf O O Hf Hf O O O Hf Hf O O O O O O Hf O O Hf Hf O O O O Hf O O Hf O O O Hf O Hf O Dy La O La O O O O La O O La La La Dy O O O O O", "tags": "01010001011101111101010101100000111011110001101110110101101000011001101012222211222222211221121212121111111222211221222111212212121221111122111111111111111111111111", "positions_angstrom": [[0.085, 1.847, 6.565], [1.164, 8.248, 9.627], [5.733, 1.923, 9.227], [1.733, 3.738, 11.688], [9.48, 2.924, 5.934], [9.494, 8.159, 6.505], [8.336, 3.964, 6.56], [9.755, 9.475, 15.142], [6.788, 7.422, 6.275], [3.232, 3.134, 11.734], [6.775, 1.932, 10.435], [5.819, 1.568, 14.814], [6.843, 3.628, 5.986], [3.041, 7.201, 12.332], [3.494, 8.434, 11.352], [0.134, 8.349, 15.935], [5.791, 0.128, 14.056], [10.222, 10.063, 13.715], [8.656, 5.58, 6.456], [8.263, 8.853, 14.892], [0.212, 9.227, 6.856], [0.156, 3.328, 11.712], [4.4, 2.756, 8.832], [4.376, 4.134, 12.452], [8.275, 7.118, 6.937], [8.892, 7.593, 9.977], [2.032, 9.059, 10.82], [4.267, 8.167, 5.493], [3.259, 9.254, 6.244], [3.869, 7.798, 8.612], [1.657, 8.867, 6.132], [5.261, 3.991, 6.247], [6.686, 3.351, 11.221], [8.237, 6.654, 11.093], [2.927, 7.594, 14.817], [4.216, 2.88, 5.622], [4.46, 9.476, 12.172], [5.967, 9.993, 12.551], [6.016, 3.863, 12.608], [3.675, 3.178, 10.174], [1.594, 2.156, 6.016], [10.28, 0.24, 6.369], [2.362, 7.375, 9.04], [4.491, 8.012, 10.106], [0.446, 7.354, 13.276], [8.092, 7.309, 8.557], [8.31, 1.679, 9.879], [3.229, 1.759, 12.532], [7.234, 9.042, 12.525], [3.715, 9.208, 7.814], [0.568, 4.501, 14.322], [8.96, 9.168, 10.334], [5.203, 6.975, 6.173], [6.57, 5.209, 13.265], [8.313, 3.641, 8.141], [6.707, 9.167, 17.069], [7.264, 8.133, 15.962], [0.012, 2.103, 8.166], [0.005, 7.197, 10.008], [4.516, 6.73, 7.612], [3.172, 1.799, 6.293], [5.078, 5.465, 5.547], [3.427, 1.845, 7.904], [9.944, 8.135, 18.333], [9.98, 3.603, 10.254], [3.462, 0.288, 5.736], [4.916, 3.97, 7.859], [8.202, 6.902, 16.494], [6.571, 0.729, 11.533], [9.313, 2.744, 9.035], [1.956, 7.019, 13.613], [0.502, 9.185, 8.474], [4.424, 1.694, 15.651], [4.264, 4.31, 22.694], [1.787, 2.555, 24.451], [4.596, 6.06, 24.505], [9.846, 2.552, 24.506], [1.788, 6.057, 24.452], [8.648, 0.737, 18.796], [10.28, 6.481, 17.047], [3.154, 9.557, 22.978], [7.036, 9.558, 24.45], [5.741, 7.806, 24.08], [0.49, 4.302, 24.081], [4.264, 0.808, 22.695], [1.736, 7.807, 22.493], [0.489, 7.803, 24.08], [5.947, 7.449, 15.309], [0.901, 3.031, 14.886], [0.492, 0.803, 24.081], [8.404, 9.556, 22.978], [0.333, 9.518, 20.352], [5.82, 5.393, 19.944], [9.516, 0.804, 22.694], [5.107, 2.474, 17.445], [6.986, 7.803, 22.493], [4.548, 6.906, 17.849], [1.787, 9.555, 24.451], [9.594, 4.98, 18.404], [7.038, 6.058, 24.453], [3.03, 2.19, 20.861], [3.186, 9.625, 20.906], [6.756, 3.679, 20.431], [0.35, 2.662, 20.441], [6.922, 3.363, 18.36], [1.893, 8.222, 20.325], [2.1, 2.563, 19.241], [3.153, 6.059, 22.979], [5.739, 0.806, 24.081], [4.596, 9.556, 24.505], [7.034, 2.555, 24.45], [4.469, 0.742, 20.204], [0.764, 9.781, 17.565], [9.847, 6.054, 24.503], [1.736, 4.306, 22.495], [0.693, 1.09, 18.552], [8.403, 2.553, 22.979], [8.404, 6.054, 22.978], [4.594, 2.559, 24.507], [8.413, 9.655, 20.815], [5.516, 2.328, 20.736], [3.716, 3.764, 18.294], [9.514, 4.302, 22.695], [8.457, 2.645, 20.862], [3.154, 2.558, 22.978], [6.986, 0.805, 22.494], [3.515, 1.254, 18.459], [5.739, 4.307, 24.082], [10.296, 4.687, 20.328], [6.984, 4.308, 22.496], [0.468, 6.674, 20.392], [1.736, 0.808, 22.494], [9.515, 7.805, 22.691], [9.234, 7.817, 20.208], [2.075, 10.254, 16.141], [3.306, 6.648, 20.459], [7.136, 9.85, 18.968], [1.712, 6.125, 17.306], [4.265, 7.808, 22.692], [9.846, 9.554, 24.505], [9.896, 0.873, 20.378], [2.287, 8.696, 18.384], [3.118, 5.667, 18.613], [5.642, 9.551, 20.25], [5.516, 7.427, 20.645], [3.933, 8.867, 16.56], [1.97, 5.361, 14.017], [6.63, 5.689, 17.762], [10.136, 4.385, 12.911], [10.406, 1.799, 12.161], [7.366, 7.758, 19.313], [6.913, 1.779, 16.011], [8.618, 6.674, 13.188], [9.757, 0.206, 16.233], [8.593, 5.905, 20.878], [8.819, 2.258, 17.148], [4.554, 5.628, 14.666], [1.701, 1.05, 14.092], [8.946, 0.007, 11.87], [6.146, 2.66, 13.675], [5.36, 4.333, 16.294], [5.883, 0.861, 18.515], [1.632, 4.535, 19.493], [10.095, 5.33, 15.326]]}, "structure_after_r2SCAN": {"cell_angstrom": [10.5, 10.5, 30.0], "elements": "Si Si O O O O Si Si O Si Si Si O O Si O O O O O Si Si Si O Si Si O O Si Si O Si O O O O O Si Si O O O O O O O O O O O Si O Si O O O Si O O O Si O O O O O O O O Si Si O O O O O O O O Hf Hf O Hf Hf O O Hf O O Hf Hf O O O Hf O O O O O O O Hf O O Hf Hf Hf Hf O O Hf Hf O O O Hf Hf O O O O O O Hf O O Hf Hf O O O O Hf O O Hf O O O Hf O Hf O Dy La O La O O O O La O O La La La Dy O O O O O", "tags": "01010001011101111101010101100000111011110001101110110101101000011001101012222211222222211221121212121111111222211221222111212212121221111122111111111111111111111111", "positions_angstrom": [[0.085, 1.847, 6.565], [1.146, 8.235, 9.614], [5.733, 1.923, 9.227], [1.649, 3.912, 11.629], [9.48, 2.924, 5.934], [9.494, 8.159, 6.505], [8.336, 3.964, 6.56], [9.393, 9.797, 15.084], [6.788, 7.422, 6.275], [3.117, 3.24, 11.691], [6.743, 2.037, 10.45], [5.568, 1.732, 14.732], [6.843, 3.628, 5.986], [2.923, 7.3, 12.315], [3.438, 8.502, 11.318], [-0.263, 8.634, 15.851], [5.641, 0.276, 14.002], [9.95, 10.307, 13.671], [8.656, 5.58, 6.456], [7.886, 9.234, 14.855], [0.212, 9.227, 6.856], [0.074, 3.489, 11.67], [4.4, 2.756, 8.832], [4.246, 4.284, 12.351], [8.275, 7.118, 6.937], [8.892, 7.578, 9.974], [1.993, 9.112, 10.758], [4.267, 8.167, 5.493], [3.259, 9.254, 6.244], [3.869, 7.798, 8.612], [1.657, 8.867, 6.132], [5.261, 3.991, 6.247], [6.608, 3.473, 11.185], [8.198, 6.659, 11.074], [2.595, 7.895, 14.718], [4.216, 2.88, 5.622], [4.381, 9.581, 12.105], [5.867, 10.11, 12.524], [5.879, 4.014, 12.545], [3.626, 3.162, 10.151], [1.594, 2.156, 6.016], [10.28, 0.24, 6.369], [2.362, 7.375, 9.04], [4.466, 8.026, 10.113], [0.225, 7.616, 13.088], [8.092, 7.309, 8.557], [8.288, 1.733, 9.915], [3.061, 1.909, 12.552], [7.118, 9.134, 12.451], [3.715, 9.208, 7.814], [0.291, 4.759, 14.276], [8.972, 9.15, 10.345], [5.203, 6.975, 6.173], [6.401, 5.375, 13.196], [8.313, 3.641, 8.141], [6.255, 9.442, 16.962], [6.86, 8.452, 15.838], [0.012, 2.103, 8.166], [-0.005, 7.162, 9.951], [4.516, 6.73, 7.612], [3.172, 1.799, 6.293], [5.078, 5.465, 5.547], [3.427, 1.845, 7.904], [9.493, 8.407, 18.219], [9.947, 3.692, 10.185], [3.462, 0.288, 5.736], [4.916, 3.97, 7.859], [7.784, 7.192, 16.338], [6.525, 0.846, 11.543], [9.313, 2.744, 9.035], [1.698, 7.251, 13.511], [0.502, 9.185, 8.474], [4.129, 1.85, 15.501], [3.745, 4.622, 22.551], [1.269, 2.867, 24.309], [4.078, 6.372, 24.363], [9.328, 2.865, 24.363], [1.269, 6.369, 24.31], [8.198, 1.036, 18.686], [9.851, 6.771, 16.927], [2.635, 9.869, 22.836], [6.518, 9.87, 24.307], [5.223, 8.118, 23.937], [-0.029, 4.614, 23.938], [3.745, 1.12, 22.552], [1.217, 8.12, 22.35], [-0.03, 8.115, 23.937], [5.573, 7.766, 15.137], [0.604, 3.337, 14.953], [-0.026, 1.115, 23.939], [7.886, 9.868, 22.836], [-0.141, 9.812, 20.196], [5.334, 5.704, 19.808], [8.998, 1.116, 22.551], [4.678, 2.771, 17.297], [6.468, 8.115, 22.35], [4.113, 7.206, 17.759], [1.269, 9.867, 24.309], [9.127, 5.248, 18.237], [6.519, 6.37, 24.31], [2.52, 2.488, 20.717], [2.703, 9.918, 20.771], [6.259, 3.988, 20.291], [-0.155, 2.98, 20.259], [6.452, 3.682, 18.236], [1.413, 8.498, 20.196], [1.633, 2.878, 19.088], [2.634, 6.371, 22.836], [5.22, 1.118, 23.938], [4.077, 9.868, 24.363], [6.515, 2.867, 24.308], [3.98, 1.049, 20.066], [0.358, 10.067, 17.492], [9.328, 6.366, 24.361], [1.218, 4.618, 22.353], [0.25, 1.385, 18.438], [7.884, 2.865, 22.837], [7.885, 6.366, 22.836], [4.075, 2.872, 24.364], [7.933, 9.964, 20.686], [5.004, 2.655, 20.594], [3.247, 4.063, 18.101], [8.995, 4.614, 22.552], [7.954, 2.954, 20.734], [2.635, 2.87, 22.836], [6.467, 1.117, 22.352], [3.053, 1.572, 18.319], [5.22, 4.619, 23.939], [9.824, 4.99, 20.192], [6.465, 4.62, 22.353], [-0.019, 6.97, 20.268], [1.218, 1.12, 22.351], [8.996, 8.117, 22.549], [8.742, 8.118, 20.081], [1.691, 10.531, 16.084], [2.819, 6.927, 20.35], [6.668, 10.173, 18.849], [1.268, 6.428, 17.194], [3.746, 8.12, 22.549], [9.328, 9.866, 24.362], [9.432, 1.175, 20.265], [1.858, 8.959, 18.282], [2.668, 5.941, 18.484], [5.172, 9.87, 20.126], [4.995, 7.75, 20.501], [3.547, 9.138, 16.466], [1.691, 5.615, 13.981], [6.18, 6.005, 17.642], [9.989, 4.542, 12.821], [10.327, 1.963, 12.134], [6.886, 8.065, 19.193], [6.593, 2.026, 15.96], [8.372, 6.921, 13.183], [9.418, 0.539, 16.146], [8.108, 6.203, 20.735], [8.478, 2.624, 17.086], [4.285, 5.898, 14.446], [1.434, 1.343, 14.111], [8.856, 0.113, 11.772], [5.962, 2.795, 13.588], [4.955, 4.593, 16.12], [5.414, 1.16, 18.389], [1.164, 4.848, 19.361], [9.743, 5.649, 15.155]]}, "notes_on_the_results": {"known_limit": "Where our DFT code holds a lanthanide's 4f shell in the core, it uses pslibrary's PAW files with an added f projector. That projector was set by agreement with VASP, so a repeat in VASP isn't wholly independent. "}, "run_times": ["melt and quench of 2 cells with the learned potential PET-MAD, 64 runs (164 atoms): 2,838 to 6,521 s each on 4 vCPUs (AMD EPYC, Intel Xeon).", "r²SCAN relaxation in our DFT code, 127 runs (164 atoms): 148 to 838 s each on 16 vCPUs (AMD EPYC, Intel Xeon).", "HSE06 single point in our DFT code, 4 runs (164 atoms): 502 to 893 s each on 16 vCPUs (AMD EPYC, Intel Xeon)."]}